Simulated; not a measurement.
{"formula": "RhCuZn6", "space_group": "Pmm2", "property": "electric field gradients and quadrupole couplings", "method": {"name": "r²SCAN", "program": "dft", "known_error": "In our tests on 74 crystals, 83 quadrupole couplings of various elements lay typically 10% from the measured ones, and within 25% four times in five, though small ones can be far off."}, "notes": ["The gradients are for atoms at rest. Vzz is the tensor's principal value of largest size. A coupling is the size of eQVzz/h, for the isotope's tabulated quadrupole moment Q (Stone, IAEA, INDC(NDS)-0833, 2021). A site's number counts its element's sites in the structure's order.", "At Rh, Zn1, Zn2, Zn3 and Zn4, a coarser mesh of k-points may change the gradient by up to a quarter, or by 0.04 × 10²¹ V/m² where it is small."], "caution": "Some of these results are doubtful; see the notes after them.", "values": {"sites": {"Rh": {"Vzz_1e21_V_per_m2": -1.6, "asymmetry": 0.93}, "Cu": {"Vzz_1e21_V_per_m2": 1.22, "asymmetry": 0.79, "Vzz_axis": "along b (towards a neighbouring Zn)", "isotope": "63Cu", "quadrupole_coupling_size_MHz": 6.49, "highest_NQR_line_MHz": 3.56}, "Zn1": {"Vzz_1e21_V_per_m2": -4.09, "asymmetry": 0.68, "isotope": "67Zn", "quadrupole_coupling_size_MHz": 12.1, "highest_NQR_line_MHz": 3.36}, "Zn2": {"Vzz_1e21_V_per_m2": -3.34, "asymmetry": 0.06, "isotope": "67Zn", "quadrupole_coupling_size_MHz": 9.86, "highest_NQR_line_MHz": 2.95}, "Zn3": {"Vzz_1e21_V_per_m2": -3.25, "asymmetry": 0.03, "isotope": "67Zn", "quadrupole_coupling_size_MHz": 9.6, "highest_NQR_line_MHz": 2.88}, "Zn4": {"Vzz_1e21_V_per_m2": -2.49, "asymmetry": 0.4, "isotope": "67Zn", "quadrupole_coupling_size_MHz": 7.35, "highest_NQR_line_MHz": 2.14}}}, "structure": {"cell": {"a": 4.262, "b": 5.283, "c": 4.738}, "sites": [["Rh", "1a", 0, 0, 0], ["Cu", "1d", 0.5, 0.5, 0.326], ["Zn", "1b", 0, 0.5, 0.0205], ["Zn", "1c", 0.5, 0, 0.3201], ["Zn", "2g", 0, 0.2476, 0.5035], ["Zn", "2h", 0.5, 0.2535, 0.8294]], "relaxed_in": "r²SCAN", "starting_structure": "a calculated one from the Open Quantum Materials Database"}, "ground_state": {"method": "r²SCAN", "program": "dft", "energy_above_hull_meV_per_atom": 32, "magnetic_order": "none"}, "notes_on_the_results": {"notes": ["By Löwdin's projections, Cu's d orbitals hold 9.82 electrons, and dxy + dx²−y² − (dxz + dyz)/2 − dz² is 0.00, with z along the axis of Vzz. These counts move charge from anions to cations, so they compare only between sites with like neighbours, and to about 0.03 electron. A positive imbalance makes Vzz more positive, but uneven p orbitals, which aren't counted, often outweigh it.", "Where the asymmetry is near 1, Vzz's sign and axis say little."]}, "run_times": {"this_property": ["r²SCAN single point with electric field gradients, 2 runs (8 atoms): 25 s (1,760 k-points) and 45 s (3,696 k-points) on 16 vCPUs (AMD EPYC).", "r²SCAN single point (8 atoms, 864 k-points): 58 s on 4 vCPUs (AMD EPYC).", "Together these used 23 vCPU-minutes."]}}